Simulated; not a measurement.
{"formula": "AgI3O8", "space_group": "Pnc2", "property": "relaxed structure and formation energy", "method": {"name": "r²SCAN", "program": "our DFT code", "known_error": "On oxides and halides in our tests, it missed measured formation enthalpies by 0.07 eV per atom and volumes by 1% on average. Its competing phases and elements may have used any of our builds. Put on one zero, their energies agreed within 0.13 meV per atom in nine of ten, but about one magnetic run in fifty ended in another state."}, "notes": ["A learned potential took the relaxation's first steps, and DFT finished it. No distortion of lower symmetry was looked for, except any that an order of spins or orbitals brings, so the crystal may be unstable against one.", "The values with spin–orbit coupling rest on a further run, with no atom moved. All the others leave it out. In our tests on six compounds, our DFT code and VASP differed by 0.01 eV per atom on average in the coupling's effect on the formation energy.", "The hull is built from a list of measured and predicted phases of these elements, in the same method. Most of those were relaxed by a learned potential and then loosely by DFT, which in a few left the potential's cell as it was.", "In our tests the cohesive energies of 22 transition metals missed by 0.4 eV per atom on average, and a compound carries its elements' errors in proportion.", "A label such as Ag1 counts that element's sites, in the structure's order.", "The formation energy is relative to fcc Ag, solid I₂ and O₂ molecules.", "r²SCAN puts Cu's and Ag's filled d levels too high, so such a compound's gap is typically 0.8 to 1.5 eV too narrow, and can close.", "With spin–orbit coupling a gap in r²SCAN is usually too narrow, so it needn't be nearer the real one than the gap without."], "caution": "Some of these results are doubtful; see the notes after them.", "values": {"formation_energy_eV_per_atom": -0.266, "energy_above_hull_meV_per_atom": 0, "cohesive_energy_eV_per_atom": 2.71, "band_gap_eV": 2.62, "gap_is_direct": false, "least_direct_gap_eV": 2.65, "density_g_per_cm3": 5.21, "volume_Å3_per_atom": 16.36, "magnetic_order": "none", "formation_energy_with_spin_orbit_eV_per_atom": -0.249, "band_gap_with_spin_orbit_eV": 2.4, "least_direct_gap_with_spin_orbit_eV": 2.46, "dimensions_of_bonding": 3, "is_polar": true, "nearest_neighbours_Å": {"I–O": 1.79, "Ag–O": 2.41}, "neighbours": {"Ag1": "6 O (2 at 2.41, 2 at 2.42 and 2 at 2.89 Å) [2 more O at 3.41 Å]", "Ag2": "8 O (4 at 2.47, 2 at 2.80 and 2 at 2.82 Å)", "I1 and I2": "4 O (2 at 1.82 and 2 at 2.06 to 2.07 Å, the nearest two 102 to 103° apart)", "I3 and I4": "4 O (3 at 1.79 to 1.95 and 1 at 2.44 to 2.47 Å) [IO₃ trigonal pyramid]", "O1 and O6": "2 I (1 at 1.82 and 1 at 2.44 to 2.47 Å) (138° apart)", "O2": "1 I at 1.81 Å and 1 Ag at 2.41 Å (I–O–Ag 109°)", "O3": "1 I at 1.81 Å and 2 Ag at 2.42 and 2.47 Å", "O4": "2 I at 1.95 and 2.06 Å (117° apart)", "O5": "1 I at 1.80 Å and 2 Ag at 2.82 and 2.89 Å", "O7": "2 I at 1.95 and 2.07 Å (116° apart) and 1 Ag at 2.47 Å", "O8": "1 I at 1.79 Å and 1 Ag at 2.80 Å (I–O–Ag 94°)"}, "lowest_mixture_of_other_formulas": [{"formula": "I2O5", "space_group": "P2_1/c", "share_of_atoms": 0.583, "formation_energy_eV_per_atom": -0.221, "structure_is_from": "the Materials Project"}, {"formula": "AgIO3", "space_group": "Pbca", "share_of_atoms": 0.417, "formation_energy_eV_per_atom": -0.319, "structure_is_from": "the Materials Project"}], "energy_above_that_mixture_meV_per_atom": -3}, "measured": ["Measured at an unlisted temperature: a = 8.144 Å, b = 8.117 Å and c = 11.701 Å (Xu et al., Chemistry of Materials, 2014; COD 4001944). The relaxed volume is 1.5% larger. In the measured cell, the relaxed fractional coordinates put every atom within 0.11 Å of its measured place.", "Measured: volume 16.11 Å³/atom (293 K, diffraction)."], "structure": {"cell": {"a": 8.19, "b": 8.168, "c": 11.74}, "sites": [["Ag", "2a", 0, 0, 0], ["Ag", "2b", 0.5, 0, 0.028], ["I", "2a", 0, 0, 0.5731], ["I", "2b", 0.5, 0, 0.4507], ["I", "4c", 0.2542, 0.2192, 0.8221], ["I", "4c", 0.2717, 0.7445, 0.705], ["O", "4c", 0.0526, 0.1655, 0.67], ["O", "4c", 0.079, 0.2454, 0.4124], ["O", "4c", 0.2348, 0.5689, 0.6152], ["O", "4c", 0.2336, 0.5903, 0.0877], ["O", "4c", 0.2755, 0.0031, 0.8461], ["O", "4c", 0.3331, 0.5445, 0.8531], ["O", "4c", 0.4188, 0.2387, 0.4379], ["O", "4c", 0.4876, 0.7382, 0.1822]], "relaxed_in": "r²SCAN", "before_relaxation": {"source": "a measured one from the Crystallography Open Database", "space_group": "Pnc2", "cell": {"a": 8.144, "b": 8.117, "c": 11.701}, "sites": [["Ag", "2a", 0, 0, 0], ["Ag", "2b", 0.5, 0, 0.0286], ["I", "2a", 0, 0, 0.5715], ["I", "2b", 0.5, 0, 0.452], ["I", "4c", 0.2523, 0.2225, 0.822], ["I", "4c", 0.2702, 0.7457, 0.7049], ["O", "4c", 0.055, 0.1651, 0.667], ["O", "4c", 0.074, 0.2372, 0.4068], ["O", "4c", 0.2313, 0.5673, 0.6197], ["O", "4c", 0.2327, 0.592, 0.0876], ["O", "4c", 0.2692, 0.0057, 0.8471], ["O", "4c", 0.3346, 0.5485, 0.8555], ["O", "4c", 0.4136, 0.237, 0.4387], ["O", "4c", 0.4866, 0.7377, 0.1823]]}}, "notes_on_the_results": {"notes": ["Through its 6 O, Ag1 shares edges with 2 Ag and 2 I, and corners with 2 I. Through its 8 O, Ag2 shares edges with 2 Ag and 4 I, and corners with 2 I. Through its 4 O, each I shares edges with 0 to 2 Ag, and corners with 0 to 2 Ag and 2 to 4 I (I–O–I 116 to 138°).", "The strongest bonds, judged by their lengths, form a three-dimensional network, which would be layers without the I–O bonds of 2.44 Å or more.", "Another structure of this formula, a measured one (COD 4001945) in space group I-4, is level with the crystal, and has nearly the same volume.", "The relaxed crystal is itself among the listed phases, one from the Materials Project, and the Materials Project or the COD lists a sample in its space group.", "No moments survive from a start with parallel spins.", "The band gap is indirect, from the zone-boundary point k = (0.5, 0, 0) to Γ. The least direct gap lies at Γ. Here k is in the reciprocal axes of the conventional cell.", "Its band edges weren't searched for again with spin–orbit coupling, so its gap with that may be too wide."]}, "run_times": {"relaxation_and_ground_state": ["The learned potential PET-MAD, first guess at the structure, which DFT may not use (48 atoms): 18 s on 4 vCPUs (Intel Xeon).", "Our DFT code, r²SCAN single point, 2 runs (48 atoms): 26 s (18 k-points, spin-polarised) and 34 s (72 k-points) on 16 vCPUs (AMD EPYC).", "Our DFT code, r²SCAN single point (48 atoms, 8 k-points): 26 s on 4 vCPUs (AMD EPYC).", "Our DFT code, r²SCAN relaxation (48 atoms, 18 k-points, 8 steps): 40 s on 16 vCPUs (AMD EPYC).", "Our DFT code, r²SCAN single point with band energies, 2 runs (48 atoms, 18 k-points): 40 s (bands at 25 k-points) and 78 s (bands at 48 k-points) on 16 vCPUs (AMD EPYC).", "Our DFT code, r²SCAN+SOC single point with band energies (48 atoms, 8 k-points, bands at 14 k-points): 91 s on 16 vCPUs (AMD EPYC).", "Together these used 85 vCPU-minutes."]}}